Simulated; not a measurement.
{"property": "XPS core-level shifts at a defect", "host": "β-Si₃N₄", "formula": "Si3N4", "space_group": "P6_3/m", "defect": "N on a site of Si", "symbol": "N_Si(-3)", "charge": -3, "series": ["Core-level shifts of the host's atoms around native defects in β-Si₃N₄"], "method": "Every value is calculated by DFT, and not measured, in the plane-wave PAW program VASP 6.6.1. The cell has 168 sites, on a lattice from r²SCAN in our DFT code, with one mean-value k-point, a cutoff of 410 eV and the PAW files N and Si_GW. The start is the lowest state of this charge in an earlier search of many sites, shapes and spins, in r²SCAN and HSE06. Its relaxation is in the meta-GGA r²SCAN, as a closed shell. That state's bonds, charges and core levels are used to choose at most three atoms, within 5.5 Å of the defect. On that structure, r²SCAN, the screened hybrid HSE06 and the GGA PBEsol give each one's binding energy as the difference of two total energies (ΔSCF), without and with a whole core hole. Its electron leaves the cell, the valence electrons relax, and the atoms and the other core electrons are held. The hole has no spin, and there is no spin–orbit coupling. Such an energy holds a constant of the PAW file, so only its shift is given, from a reference in the same supercell. Our own code aligns each cell with the perfect one by its far atoms' core levels, and takes out the potential of a charged defect's images, as Kumagai and Oba's point charges (Phys. Rev. B 89, 195205) in the crystal's calculated static permittivity. Bader charges are from critic2, with the smooth valence density summed in the whole density's basins, so they can differ from all-electron ones. The warm-ups start from neutral atoms' density, which in a charged cell draws a harmless warning from VASP's mixer (BRMIX).", "definitions": "A positive shift is to a higher binding energy. It's that between two peaks of one sample, with one Fermi level, in the limit of few defects. A defect that moves the Fermi level also moves all the peaks together, which isn't counted. A charged defect's own potential is counted, with no screening by free carriers or by a nearby defect of the other sign. The initial-state part is from the Kohn–Sham core level in the ground state, and the screening part is the rest, which is negative where the electrons screen the hole better than at the reference. The final state is the one that an SCF with a closed shell reached, and there are no satellites, widths or intensities. Few atoms lie beside a dilute defect, so a shift doesn't show that its peak could be seen. A small v is a vacancy.", "lab_check": "This method missed its lab check, whose mark was a mean miss of 25%. On 36 shifts of a host's atom with one or two known bonds changed, r²SCAN's mean miss was 0.63 eV, or 56% of the measured shifts' mean size (59% in HSE06 and 52% in PBEsol). Of the 34 that were measured at 0.3 eV or more, it gave 33 the right sign and 1 almost no shift, but it gave the smaller shift of Si–H in silicon the wrong sign. All are lines of O, C, Si, Ge or As, so no metal's line was checked, and none was measured at a lone defect in a bulk crystal. They are of the same bond at a surface, at an interface or in a film, where its strain, screening and charge differ. Our shift was too large in 13 of the 14 where our defect was charged (mostly O–H), and too small in 15 of the 22 where it was neutral. On 6 shifts between two forms of a guest, mostly in heavily doped or implanted samples, r²SCAN's mean miss was 2.55 eV (89%), with every sign right. Most of that miss is from two shifts in SiO₂ between forms of opposite charge, which it made about 2.5 times too large.", "known_error": "In our tests in r²SCAN, a cell about twice as large moved 35 shifts at 16 charged defects by a mean 0.02 eV (1.5% of their mean size) and at most 0.08, and 12 shifts at 6 neutral ones by a mean 0.04 eV (6%) and at most 0.15, at a deep defect in silicon. A cutoff of 600 eV with harder PAW files for the light elements moved 20 shifts by a mean 0.01 eV (0.7%). Like atoms' core levels in the perfect cells differ by up to 0.04 eV, and mostly by under 0.01, so a shift of under 0.1 eV means little. Searching 47 defects again, with three times the random moves, found a state that was over 0.1 eV lower at 5 of their 154 stable charges (3%), all in oxides.", "notes": ["In our tests on a few gas molecules, the frozen core of this PAW file for Si made Si 2p shifts about 10% larger than all-electron ΔSCF's in PySCF with bonds to F or Cl, and about 20% with bonds to O."], "lines": [{"line": "N 1s", "atom": "N1", "which": "part of the defect itself, on no site of N's own or sharing one", "neighbours_in_r²SCAN": "2 N at 1.48 to 1.62 Å and 1 Si at 1.89 Å", "Bader_charge_in_r²SCAN_e": -0.58, "against": "the mean line of N's sites in the perfect crystal", "shift_eV": {"r²SCAN": -0.74, "HSE06": -0.67, "PBEsol": -0.71}, "agreement_between_methods": "The three methods agree on the sign. They span 0.07 eV, or 10% of their mean size.", "parts_in_r²SCAN_eV": {"initial_state": -0.42, "screening": -0.32}, "alignment_and_images_included_in_r²SCAN_eV": -1.34, "reference_sites_in_r²SCAN": [{"share": 0.75, "neighbours": "3 Si at 1.73 to 1.74 Å", "Bader_charge_e": -2.31, "shift_from_the_mean_eV": 0.1}, {"share": 0.25, "neighbours": "3 Si at 1.73 Å", "Bader_charge_e": -2.31, "shift_from_the_mean_eV": -0.3}]}, {"line": "Si 2p", "atom": "Si5", "which": "the Si whose bonds the defect changes most, or one of several such, which is on or near a site of its own, 1.9 Å from the nearest part of the defect", "neighbours_in_r²SCAN": "5 N at 1.70 to 1.89 Å", "Bader_charge_in_r²SCAN_e": 3.09, "against": "the line of Si in the perfect crystal", "shift_eV": {"r²SCAN": -2.08, "HSE06": -2.09, "PBEsol": -2.05}, "agreement_between_methods": "The three methods agree on the sign. They span 0.04 eV, or 2% of their mean size.", "parts_in_r²SCAN_eV": {"initial_state": -1.95, "screening": -0.13}, "alignment_and_images_included_in_r²SCAN_eV": -1.31, "reference_sites_in_r²SCAN": [{"neighbours": "4 N at 1.73 to 1.74 Å", "Bader_charge_e": 3.08}]}, {"line": "N 1s", "atom": "N6", "which": "of the N at and around the defect, the one with the largest initial-state shift, which is on or near a site of its own, 1.9 Å from the nearest part of the defect", "neighbours_in_r²SCAN": "2 Si at 1.61 Å", "Bader_charge_in_r²SCAN_e": -2.21, "against": "the line of N on the same kind of site in the perfect crystal", "shift_eV": {"r²SCAN": -4.11, "HSE06": -4.16, "PBEsol": -3.94}, "shift_from_the_mean_line_of_all_its_sites_eV": {"r²SCAN": -4.01, "HSE06": -4.06, "PBEsol": -3.84}, "agreement_between_methods": "The three methods agree on the sign. They span 0.22 eV, or 5% of their mean size.", "parts_in_r²SCAN_eV": {"initial_state": -3.96, "screening": -0.15}, "alignment_and_images_included_in_r²SCAN_eV": -1.31, "reference_sites_in_r²SCAN": [{"is_this_atom's": true, "share": 0.75, "neighbours": "3 Si at 1.73 to 1.74 Å", "Bader_charge_e": -2.31, "shift_from_the_mean_eV": 0.1}, {"share": 0.25, "neighbours": "3 Si at 1.73 Å", "Bader_charge_e": -2.31, "shift_from_the_mean_eV": -0.3}]}], "structure_in_r²SCAN": {"shape": "One N lies between the sites, with 2 N at 1.48 to 1.62 Å and 1 Si at 1.89 Å. A 4-fold site of Si is empty, 1.79 Å from the N.", "largest_force_eV_per_Å": 0.02, "triplet_above_the_closed_shell_at_this_structure_and_k_point_eV": 3.41, "nearest_and_most_shifted_atoms": {"columns": "atom, x, y and z (Å from the defect's middle), Bader charge (e), and initial-state shift (eV; N 1s and Si 2p) from its own site in the perfect crystal, or for one of the defect's own atoms from its reference", "rows": ["N1 -0.785 0.163 -0.402 -0.58 -0.42", "N2 0.430 0.699 -1.066 -1.58 -0.94", "N3 -0.567 -1.224 0.408 -1.64 -1.65", "N4 2.276 -1.275 0.367 -2.20 -3.93", "Si5 -1.386 -1.506 -1.056 +3.09 -1.95", "N6 0.874 0.895 2.007 -2.21 -3.96", "Si7 0.757 -0.211 -2.500 +3.06 -1.60", "N8 -0.585 -1.277 -2.598 -2.32 -1.73", "Si9 0.512 2.431 -0.991 +3.06 -1.31", "N10 -3.091 -1.046 -1.073 -2.31 -1.50", "Si11 0.809 -0.118 3.261 +3.08 -2.38", "Si12 -1.374 -1.614 1.844 +3.07 -1.64", "Si13 1.979 -2.858 0.394 +3.07 -2.34", "Si14 3.710 -0.546 0.403 +3.07 -2.35", "N15 -0.253 3.013 0.438 -2.31 -1.54", "Si16 0.591 2.481 1.895 +3.07 -2.35"]}, "primitive_cell_Å": ["0.0000 0.0000 -2.9061", "3.8027 -6.5865 0.0000", "-7.6055 0.0000 0.0000"], "supercell_matrix": [[0, 2, 1], [0, 1, -1], [-4, -1, 0]], "nearest_image_Å": 13.2}, "run_times": ["r²SCAN relaxation in VASP, with core levels and a triplet's single point (168 atoms): 1,152 s on 16 vCPUs (AMD EPYC).", "r²SCAN relaxation of the perfect cell in VASP, with core levels and Bader charges (168 atoms): 447 s on 16 vCPUs (AMD EPYC).", "r²SCAN single point in VASP, and its Bader charges in critic2, 2 runs (168 atoms): 265 to 326 s each on 16 vCPUs (AMD EPYC).", "r²SCAN single points without a core hole and with each, in VASP, from a semilocal warm-up, 3 runs (168 atoms): 382 to 1,086 s each on 16 vCPUs (AMD EPYC).", "HSE06 single point without a core hole, in VASP, from a semilocal warm-up, 2 runs (168 atoms): 684 to 748 s each on 16 vCPUs (Intel Xeon).", "HSE06 single point with a core hole, in VASP, from a semilocal warm-up, 6 runs (168 atoms): 711 to 1,165 s each on 16 vCPUs (AMD EPYC, Intel Xeon).", "PBEsol single points without a core hole and with each, in VASP, from a semilocal warm-up, 3 runs (168 atoms): 148 to 388 s each on 16 vCPUs (AMD EPYC, Intel Xeon).", "PBEsol single point without a core hole, in VASP, from a semilocal warm-up (168 atoms): 168 s on 16 vCPUs (AMD EPYC)."]}